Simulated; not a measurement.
{"formula": "BiGaO3", "space_group": "Pmc2_1", "property": "Raman spectrum", "method": {"name": "harmonic modes at Γ, from force constants, Born charges and Raman tensors by perturbation theory in r²SCAN, with Placzek's formula for a powder's areas at 532 nm and 300 K, off resonance", "program": "The DFT code, with our own scripts for the modes, their symmetries and their areas", "known_error": "In our tests on 40 insulators, half of 110 measured Raman lines were met within 1.4%, and nine in ten within 7%; the line of largest area was the one that is measured strongest in 8 of 10 crystals (whose spectra we took from memory), and no efficiency was set against a measured one."}, "notes": ["Strongest means of largest area. Widths aren't calculated, and a narrow line may stand taller.", "Only a few kinds of bond are examined in naming a mode's motion, so it may also stretch others.", "The vibrations are calculated without spin–orbit coupling, which can shift them with such heavy atoms.", "Stability away from Γ wasn't calculated.", "The remaining notes are on the crystal's structure and ground state.", "With spin–orbit coupling a gap in r²SCAN is usually too narrow, so it needn't be nearer the real one than the gap without."], "caution": "The crystal's structure or ground state is in some doubt; see the notes after the results.", "structure": {"cell": {"a": 3.641, "b": 5.855, "c": 6.032}, "sites": [["Bi", "2a", 0, 0.1735, 0], ["Ga", "2b", 0.5, 0.3084, 0.4327], ["O", "2a", 0, 0.2294, 0.3598], ["O", "2b", 0.5, 0.0381, 0.6175], ["O", "2b", 0.5, 0.4377, 0.1147]], "relaxed_in": "r²SCAN", "starting_structure": "a calculated one from the Alexandria database"}, "values": {"lines_allowed_by_symmetry": 27, "strongest_line_cm-1": 174, "strongest_line_percent_of_area": 32, "strongest_line_efficiency_1e-9_per_cm_per_sr": 390, "total_efficiency_1e-9_per_cm_per_sr": 1200, "lines": [{"frequency_cm-1": 41, "symmetry": "A2", "area_percent_of_strongest": null, "kinetic_energy_and_motion": "Bi 100%"}, {"frequency_cm-1": 62, "symmetry": "A1", "area_percent_of_strongest": 32, "kinetic_energy_and_motion": "Bi 81%"}, {"frequency_cm-1": 67, "symmetry": "B1", "area_percent_of_strongest": 15, "kinetic_energy_and_motion": "Bi 35%, O 34%, Ga 30%"}, {"frequency_cm-1": 114, "symmetry": "B2", "area_percent_of_strongest": 6, "kinetic_energy_and_motion": "Bi 84%"}, {"frequency_cm-1": 165, "symmetry": "A1", "area_percent_of_strongest": 17, "kinetic_energy_and_motion": "O 78%"}, {"frequency_cm-1": 174, "symmetry": "A1", "area_percent_of_strongest": 100, "kinetic_energy_and_motion": "Ga 51%, O 29%, Bi 20%"}, {"frequency_cm-1": 175, "symmetry": "B2", "area_percent_of_strongest": 11, "kinetic_energy_and_motion": "Ga 51%, Bi 31%, O 17%"}, {"frequency_cm-1": 178, "symmetry": "A2", "area_percent_of_strongest": "<1", "kinetic_energy_and_motion": "Ga 90%"}, {"frequency_cm-1": 233, "symmetry": "A1", "area_percent_of_strongest": 5, "kinetic_energy_and_motion": "Ga 67%, O 25%"}, {"frequency_cm-1": 235, "symmetry": "B2", "area_percent_of_strongest": 5, "kinetic_energy_and_motion": "Ga 67%, O 18%, Bi 15%"}, {"frequency_cm-1": 268, "symmetry": "B1", "area_percent_of_strongest": 5, "kinetic_energy_and_motion": "O 59%, Ga 41%"}, {"frequency_cm-1": 278, "symmetry": "B2", "area_percent_of_strongest": 4, "kinetic_energy_and_motion": "O 98%"}, {"frequency_cm-1": 281, "symmetry": "A2", "area_percent_of_strongest": 9, "kinetic_energy_and_motion": "O 99%"}, {"frequency_cm-1": 313, "symmetry": "A1", "area_percent_of_strongest": 63, "kinetic_energy_and_motion": "O 74%, Ga 17%"}, {"frequency_cm-1": 327, "symmetry": "B2", "area_percent_of_strongest": 11, "kinetic_energy_and_motion": "O 66%, Ga 33%"}, {"frequency_cm-1": 367, "symmetry": "B1", "area_percent_of_strongest": 3, "kinetic_energy_and_motion": "O 99%"}, {"frequency_cm-1": 378, "symmetry": "A2", "area_percent_of_strongest": "<1", "kinetic_energy_and_motion": "O 97%"}, {"frequency_cm-1": 382, "symmetry": "A1", "area_percent_of_strongest": 17, "kinetic_energy_and_motion": "O 95%"}, {"frequency_cm-1": 413, "symmetry": "A1", "area_percent_of_strongest": 2, "kinetic_energy_and_motion": "O 96%"}, {"frequency_cm-1": 445, "symmetry": "B2", "area_percent_of_strongest": "<1", "kinetic_energy_and_motion": "O 95%"}, {"frequency_cm-1": 493, "symmetry": "B2", "area_percent_of_strongest": "<1", "kinetic_energy_and_motion": "O 95%"}, {"frequency_cm-1": 523, "symmetry": "A1", "area_percent_of_strongest": 5, "kinetic_energy_and_motion": "O 86%; stretches Ga–O"}, {"frequency_cm-1": 550, "symmetry": "B2", "area_percent_of_strongest": 2, "kinetic_energy_and_motion": "O 97%; stretches Ga–O"}, {"frequency_cm-1": 632, "symmetry": "A2", "area_percent_of_strongest": "<1", "kinetic_energy_and_motion": "O 94%; stretches Ga–O"}, {"frequency_cm-1": 633, "symmetry": "A1", "area_percent_of_strongest": 1, "kinetic_energy_and_motion": "O 97%; stretches Ga–O"}, {"frequency_cm-1": 635, "symmetry": "B1", "area_percent_of_strongest": "<1", "kinetic_energy_and_motion": "O 94%; stretches Ga–O"}, {"frequency_cm-1": 691, "symmetry": "B2", "area_percent_of_strongest": "<1", "kinetic_energy_and_motion": "O 94%; stretches Ga–O"}], "optical_modes_by_where_symmetry_allows_them": {"Raman": "5A2", "Raman and infrared": "9A1 + 4B1 + 9B2"}, "mean_electronic_permittivity": 5.15}, "ground_state": {"method": "r²SCAN", "program": "dft", "energy_above_hull_meV_per_atom": 42, "magnetic_order": "none"}, "notes_on_the_results": {"notes": ["Its lines under 50 cm⁻¹ aren't counted among the strongest, in the shares or in the efficiencies. They lie close to the laser's own line, and their areas go nearly as the inverse square of an unsure frequency. As calculated, and in percent of the strongest line above 50 cm⁻¹, the area is 25 at 41 cm⁻¹.", "In the vibration at 174 cm⁻¹, with the largest move of an atom taken as 0.1 Å, the first-order changes of length include −0.04 to +0.11 Å for Ga–O (1.85 to 2.06 Å long, and changing most at 2.06) and −0.05 to +0.05 Å for Bi–O (2.19 to 2.51 Å long, and changing most at 2.31).", "For the three strongest lines above 50 cm⁻¹, the sites with at least 15% of the kinetic energy are: Ga (51%), Bi (20%) and O2 (16%) in the A1 line at 174 cm⁻¹; O2 (57%) and Ga (17%) in the A1 line at 313 cm⁻¹; Bi (81%) in the A1 line at 62 cm⁻¹. An element's sites are numbered in the structure's order.", "Polar modes are given at their transverse frequencies, with only the Raman area that is scattered within about 15 cm⁻¹ of those. Their longitudinal and oblique waves scatter at other frequencies, up to 718 cm⁻¹, and are left out of the lines, the total and the shares.", "The remaining notes are on the crystal's structure and ground state.", "Another structure of this formula, a measured one (COD 4002370) in space group Pcca, lies 26 meV per atom below the crystal.", "Without spin–orbit coupling, a wide gap in r²SCAN of an oxide of Bi is typically within about 10% of the measured edge of absorption."]}, "run_times": {"this_property": ["r²SCAN DFPT Γ-point phonons, permittivity and Born charges with their ground state (10 atoms, 72 k-points, further k-points of its own for the field's response): 18 s on 16 vCPUs (AMD EPYC).", "r²SCAN DFPT Γ-point phonons with their ground state (10 atoms, 300 k-points): 31 s on 16 vCPUs (AMD EPYC).", "r²SCAN DFPT Raman tensors and χ⁽²⁾ with their ground state (10 atoms, 45 k-points, 112-point k-mesh for the density and further k-points of its own for the field's response): 22 s on 16 vCPUs (AMD EPYC).", "Together these used 19 vCPU-minutes."]}}